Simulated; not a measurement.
{"formula": "Ti6RhZn", "space_group": "Pm-3", "property": "Bader charges", "method": {"name": "r²SCAN, with Bader's analysis of the density", "program": "our DFT code", "known_error": "In our tests on over 100 crystals, our DFT code's and VASP's mean charges of an element differed by 0.01 e in the median, and by about 0.3 e at most, in perchlorates, where our DFT code's match a calculation with all the electrons."}, "notes": ["A Bader charge is not an oxidation state: in a salt it's usually smaller, and in an alloy it also counts how the atoms share the space.", "Our own script averages the atoms' charges, and gives any maximum of the density on a bond between two like atoms of a non-metal or metalloid to those atoms.", "Electrons between the atoms, as in an electride, count as an atom's unless the density has a maximum there."], "caution": "The crystal's structure or ground state is in some doubt; see the notes after the results.", "values": {"mean_charges_e": {"Ti": 0.7, "Rh": -2.52, "Zn": -1.66}, "mean_basin_volumes_Å3": {"Ti": 13.3, "Rh": 26.3, "Zn": 21.4}}, "structure": {"cell": {"a": 5.034}, "sites": [["Ti", "6f", 0.2506, 0, 0.5], ["Rh", "1a", 0, 0, 0], ["Zn", "1b", 0.5, 0.5, 0.5]], "relaxed_in": "r²SCAN", "starting_structure": "a calculated one from the Alexandria database"}, "ground_state": {"method": "r²SCAN", "program": "our DFT code", "energy_above_hull_meV_per_atom": 42, "magnetic_order": "ferromagnetic", "kind_of_order_is_decided_in_this_method": false}, "notes_on_the_results": {"notes": ["The remaining notes are on the crystal's structure and ground state.", "The crystal's relaxation began in space group R-3 with 8 atoms in the primitive cell, and ended within 0.03 Å of the higher symmetry of space group Pm-3.", "The magnetic order is undecided, since the lowest states are too close to rank with confidence. DFT often gives a metal weak moments that the real one lacks, so this one's may not be real."]}, "run_times": {"this_property": ["Our DFT code, r²SCAN single point with Bader charges (8 atoms, 686 k-points, spin-polarised): 19 s on 16 vCPUs (AMD EPYC)."]}}